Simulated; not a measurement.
{"formula": "AgGa8Al2", "space_group": "P4/mmm", "property": "relaxed structure and formation energy", "method": {"name": "r²SCAN", "program": "dft", "known_error": "On alloys and other crystals with few anions or none in our tests, it missed measured formation enthalpies by 0.05 eV per atom and volumes by 1.5% on average. Its competing phases and elements may have used any of our builds. Put on one zero, their energies agreed within 0.13 meV per atom in nine of ten, but about one magnetic run in fifty ended in another state."}, "notes": ["DFT took every step of the relaxation. No distortion of lower symmetry was looked for, except any that an order of spins or orbitals brings, so the crystal may be unstable against one.", "The hull is built from a list of measured and predicted phases of these elements, in the same method. Most of those were relaxed by a learned potential and then loosely by DFT, which in a few left the potential's cell as it was.", "In our tests the cohesive energies of 22 transition metals missed by 0.4 eV per atom on average, and a compound carries its elements' errors in proportion.", "The states at the Fermi level are averaged over about 0.1 eV.", "A label such as Ga1 counts that element's sites, in the structure's order.", "The formation energy is relative to fcc Ag, α-Ga and fcc Al.", "Our list of phases has no other structure of this formula, so none was compared."], "caution": "Some of these results are doubtful; see the notes after them.", "structure": {"cell": {"a": 3.996, "c": 12.241}, "sites": [["Ag", "1a", 0, 0, 0], ["Ga", "2e", 0, 0.5, 0.5], ["Ga", "2h", 0.5, 0.5, 0.3184], ["Ga", "4i", 0, 0.5, 0.1544], ["Al", "2g", 0, 0, 0.3315]], "relaxed_in": "r²SCAN", "before_relaxation": {"source": "a calculated one from the Alexandria database", "space_group": "P4/mmm", "cell": {"a": 4.669, "c": 9.629}, "sites": [["Ag", "1a", 0, 0, 0], ["Ga", "2e", 0, 0.5, 0.5], ["Ga", "2h", 0.5, 0.5, 0.325], ["Ga", "4i", 0, 0.5, 0.1548], ["Al", "2g", 0, 0, 0.338]]}}, "values": {"formation_energy_eV_per_atom": 0.121, "energy_above_hull_meV_per_atom": 129, "cohesive_energy_eV_per_atom": 2.86, "band_gap_eV": 0.0, "states_at_fermi_level_per_eV_per_atom": 0.35, "unenhanced_sommerfeld_coefficient_mJ_per_K2_per_mol_of_atoms": 0.82, "density_g_per_cm3": 6.11, "volume_Å3_per_atom": 17.77, "magnetic_order": "none", "dimensions_of_bonding": 3, "is_polar": false, "nearest_neighbours_Å": {"Ag–Ga": 2.75, "Ga–Al": 2.83, "Ga–Ga": 2.83}, "neighbours": {"Ag": "8 Ga at 2.75 Å [distorted cube]", "Ga1": "8 Ga (4 at 2.83 and 4 at 2.99 Å) and 4 Al at 2.87 Å [cuboctahedron]", "Ga2": "4 Al at 2.83 Å and 8 Ga (4 at 2.83 and 4 at 2.99 Å) [cuboctahedron]", "Ga3": "2 Ag at 2.75 Å, 6 Ga at 2.83 Å and 2 Al at 2.95 Å", "Al": "12 Ga (4 at 2.83, 4 at 2.87 and 4 at 2.95 Å) [cuboctahedron]"}, "shortest_distances_of_other_pairs_Å": {"Ag–Ag": 4.0, "Al–Al": 4.0}, "lowest_mixture_of_other_formulas": [{"formula": "Ga", "share_of_atoms": 0.727}, {"formula": "AgAl", "space_group": "Pmmn", "share_of_atoms": 0.182, "formation_energy_eV_per_atom": -0.043, "structure_is_from": "Alexandria"}, {"formula": "Al", "share_of_atoms": 0.091}], "energy_above_that_mixture_meV_per_atom": 129}, "notes_on_the_results": {"notes": ["The crystal's relaxation moved far from the starting structure.", "Started from a learned potential's guess instead, DFT relaxes the crystal into another form, which isn't clearly lower.", "No moments survive from a start with parallel spins."]}, "run_times": {"relaxation_and_ground_state": ["The learned potential PET-MAD, first guess at the structure, which DFT may not use (11 atoms): 13 s on 4 vCPUs (Intel Xeon).", "r²SCAN single point, 7 runs (11 atoms): from 13 s (150 k-points, light settings) to 30 s (432 k-points) on 4 vCPUs (Intel Xeon), summing to 2.1 min.", "r²SCAN relaxation, 5 runs (11 atoms): from 9 s (192 k-points, 6 steps) to 28 s (196 k-points, 12 steps) on 16 vCPUs, summing to 79 s.", "r²SCAN relaxation (11 atoms, 64 k-points, 6 steps): 28 s on 4 vCPUs (Intel Xeon).", "r²SCAN single point with band energies (11 atoms, 256 k-points, bands at 126 k-points): 9 s on 16 vCPUs (AMD EPYC).", "Together these used 35 vCPU-minutes."]}}